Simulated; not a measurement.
{"formula": "Ge8Se7S", "space_group": "P-1", "property": "point defect", "of": {"defect": "Ge vacancy", "site": ["Ge", "2i", 0.3332, 0.7267, 0.6297]}, "method": {"name": "r²SCAN+rVV10 supercell at one k-point, searched from several starting structures in PBEsol, corrected for its size, and set against HSE06's band edges, with the energies of the states that are stable or nearly so from a larger supercell of 192 atoms", "program": "VASP 6.6.1, with our DFT code for the band edges and the permittivity, and pydefect 0.10.1 for the correction", "known_error": "This sort of defect wasn't checked systematically, but donors' levels deeper than 0.1 eV were 0.4 eV from measured ones on average, and anion vacancies' 0.6 eV; formation energies were 0.5 eV off for Schottky and Frenkel pairs, nearly all in halides, and a like calculation of neutral oxygen vacancies was 0.8 eV off; those tests had no larger supercell."}, "notes": ["At a charge of 0 or above, the vacancy's holes can bond the anions around it in many ways. So further starting structures brought those anions together, or moved one towards the empty site. The most promising new structures, if any, were also relaxed in r²SCAN+rVV10, and count where it finds them clearly lower. A still lower one isn't ruled out.", "Only the nearest neighbours are listed, so longer bonds may be left out. An element's sites are numbered in the order in which the structure lists them."], "caution": "Some of these results are doubtful; see the notes after them.", "values": {"host_band_gap_eV": 1.41, "stable_charges": [0, -1, -2], "transition_levels": [{"charges": "0/-1", "above_valence_band_eV": 0.04, "below_conduction_band_eV": 1.37, "kind": "shallow acceptor"}, {"charges": "-1/-2", "above_valence_band_eV": 0.18, "below_conduction_band_eV": 1.23, "kind": "shallow acceptor"}], "formation_energy_with_fermi_level_at_valence_band_top_eV": {"0": 1.56, "-1": 1.6, "-2": 1.78}, "formation_energy_with_fermi_level_in_mid_gap_eV": 0.37, "growth_for_these_energies": {"favours_the_defect": "most", "chemical_potentials_from_elements_at_0_K_eV": {"Ge": 0.0}, "in_equilibrium_with": ["the phases into which the crystal would decompose, in its place", "elemental Ge"]}}, "structure": {"cell": {"a": 8.805, "b": 8.805, "c": 11.539, "alpha": 73.81, "beta": 73.65, "gamma": 62.17}, "sites": [["Ge", "2i", 0.088, 0.2162, 0.1227], ["Ge", "2i", 0.0898, 0.4721, 0.6256], ["Ge", "2i", 0.1533, 0.0244, 0.8768], ["Ge", "2i", 0.1587, 0.7781, 0.3762], ["Ge", "2i", 0.3332, 0.7267, 0.6297], ["Ge", "2i", 0.3495, 0.4641, 0.1214], ["Ge", "2i", 0.4004, 0.2845, 0.8785], ["Ge", "2i", 0.409, 0.0274, 0.3754], ["Se", "2i", 0.0305, 0.5211, 0.1459], ["Se", "2i", 0.1023, 0.0964, 0.3512], ["Se", "2i", 0.1471, 0.1537, 0.6481], ["Se", "2i", 0.2808, 0.7701, 0.1469], ["Se", "2i", 0.358, 0.3437, 0.3496], ["Se", "2i", 0.3936, 0.4076, 0.6505], ["Se", "2i", 0.4698, 0.9778, 0.8529], ["S", "2i", 0.2156, 0.7361, 0.8467]], "relaxed_in": "r²SCAN+rVV10", "starting_structure": "an ordered model of a disordered alloy, made by putting other elements into a structure from the Materials Project or the Crystallography Open Database and relaxing it with the learned potential PET-OMat"}, "ground_state": {"method": "r²SCAN+rVV10", "program": "our DFT code", "energy_above_hull_meV_per_atom": 30, "magnetic_order": "none"}, "notes_on_the_results": {"notes": ["Charges from +2 to −2 were calculated, in a supercell of 96 atoms whose images lie 12.4 Å apart. There, at one mean-value k-point, away from Γ, VASP relaxed 76 defect structures with PBEsol, and then, with r²SCAN+rVV10, the best at each charge that the defect held. A relaxation stops, often at its first step in the second functional, once it is predicted to gain under 4 meV more in the first or 8 meV in the second, and that gain is counted. One that runs out of steps may have up to 50 meV left. The size correction (after Kumagai and Oba) uses a static permittivity of 17 to 22 by axis. Each of three sites of Ge had its own search through the charges. The numbers here are for the site Ge5, on which the defect costs least in r²SCAN+rVV10, to within 0.1 eV, in mid-gap. Of the eight sites that Ge has, only three were calculated.", "Aligned by the mean electrostatic potential, HSE06's valence-band top lies 0.14 eV below r²SCAN+rVV10's, and its conduction-band bottom 0.20 eV above r²SCAN+rVV10's, whose gap is 1.07 eV with the supercell's settings. Unless it is said below, a deep level stays put while those edges move, so its depth changes by that edge's shift.", "With r²SCAN+rVV10, VASP also relaxed the states that are stable or nearly so in a larger supercell, of 192 atoms whose images lie 16.4 Å apart, and corrected them likewise. That changed their energies by −0.01 eV at +2, −0.01 eV at 0 and −0.03 eV at −2. The results include those changes, while the structures and any other state's energy are the first cell's. Counting from the valence-band top, the first cell alone gave (0/−1) shallow, about 0.044 eV from the valence-band top by a hydrogen-like model; (−1/−2) shallow, about 0.18 eV from the valence-band top by a hydrogen-like model.", "The level (0/−1) is shallow: no deeper state of its hole was found by a search that began in PBEsol, and a hydrogen-like model with a calculated band mass of 1.2 free-electron masses binds it by roughly 0.044 eV. The level (−1/−2) is shallow: no deeper state of its hole was found by a search that began in PBEsol, and a hydrogen-like model with a calculated band mass of 1.2 free-electron masses binds it by roughly 0.18 eV.", "At a charge of −2, its nearest S (at first 2.43 Å away) moves about 0.05 Å outwards, and its 2 nearest Se (at first 2.56 Å away) move about 0.1 Å outwards.", "At a charge of 0 it or the atoms near it can rearrange, but the best such structure that was found misses being stable by 0.19 eV where it comes nearest: one Se atom nearby moves 1.0 Å towards the site, and then has 1 S at 2.34 Å and 2 Ge at 2.64 to 2.68 Å.", "These energies put the crystal 30 meV per atom above its competing phases of other formulas, which is within the functional's error, so it is taken as level with them, which narrows the chemical potentials' range or fixes them.", "The levels on the other sites are only for information, and are from r²SCAN+rVV10's energies in the first supercell, counted from HSE06's valence-band top. On Ge2 it costs 0.01 eV less in mid-gap, and has (0/−1) at 0.13 eV; (−1/−2) shallow, about 0.18 eV from the valence-band top by a hydrogen-like model. On Ge6 it costs 0.01 eV more in mid-gap, and has (0/−1) at 0.10 eV; (−1/−2) shallow, about 0.18 eV from the valence-band top by a hydrogen-like model.", "With the Fermi level at the valence-band top, the formation energy is 1.86 eV at a charge of +2 and 2.39 eV at +1. By these runs those charges are never stable, and in a larger cell the defect may not keep them.", "With the Fermi level less than 0.52 eV below the conduction-band bottom its energy is below zero, so it would form until it had pushed the Fermi level back.", "The remaining notes are on the crystal's structure and ground state.", "At its size, the gap in r²SCAN+rVV10 is typically 20 to 40% too narrow, by our tests, and can be under half the real one."]}, "run_times": {"this_property": ["Our DFT code, r²SCAN single point, 2 runs (32 atoms): 56 s (18 k-points) and 95 s (60 k-points) on 4 vCPUs (Intel Xeon).", "Our DFT code, r²SCAN single point with band energies (32 atoms, 18 k-points, bands at 68 k-points): 4 s on one H100 GPU.", "Our DFT code, r²SCAN single point with band energies, 2 runs (32 atoms): 54 s (32 k-points, bands at 4 k-points) and 77 s (18 k-points, bands at 52 k-points) on 4 vCPUs (Intel Xeon 6975P-C).", "Our DFT code, HSE06 single point with band energies (32 atoms, 12 k-points, bands at 9 k-points): 14 min on 32 vCPUs (Intel Xeon).", "Our DFT code, r²SCAN DFPT Γ-point phonons, permittivity and Born charges with their ground state (32 atoms, 48 k-points, 100-point k-mesh for the density and further k-points of its own for the field's response): 9.6 min on 32 vCPUs (AMD EPYC).", "pydefect, finite-size charge corrections, 59 runs: 2 to 4 s each on 4 vCPUs, summing to 2.3 min.", "Its runs, timed or not, include those on the perfect crystal, and any on an element, but not those behind its hull of competing phases."]}}